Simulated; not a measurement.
{"series": "Core levels after adsorption of aromatic rings on bare Co(0001)", "what_changes": "the ring", "about": "These values are gathered from the members' own records, and the series may have further members that aren't given here. A pair of members is compared in the methods that have both. The methods disagree on it if two put it in opposite orders, each by more than any stated margin, and it's otherwise too close to tell if one is within that margin. Signs are counted likewise. A percentage is null where the mean size is within the margin. Agreement between methods doesn't show that they're right.", "quantities": [{"quantity": "C 1s binding energy from the Fermi level, in eV", "methods_and_checks": ["Plane-wave PAW DFT in VASP 6.6.1, as the difference of total energies with and without a core hole, corrected on a surface for the hole's periodic images. Each functional takes the same structure, which r²SCAN+rVV10 in our DFT code relaxed, mostly from a learned potential's proposal. Each element's binding energies are tied to one measured line, so the functionals' agreement on their size shows little, and it's their changes between members that test them. The runs have a frozen core, and on our test molecules r²SCAN's 2p shifts of Al, Si, P and S were on average 6 to 7% larger than all-electron PySCF's, by up to 0.6 eV, and some metals' were off by as large a share or more. A small shift whose initial- and final-state parts nearly cancel can be off by a larger one. A member with unlike atoms of an element gives the sort that its note names. Unless the quantity names an element, that atom can be of another element from one member to the next, as the one that binds comes first. Outside metals each face has its own zero, its vacuum level, so a change of binding energy between faces includes that of their potentials, and spectra wouldn't show it as it stands. Members can differ in their site and coverage, and their own records have the known errors."], "members": [{"member": "C6H6", "note": "1s of C in C6H6, bonded to H and 2 C, and to Co of the surface; its sort is unchecked against measurements", "r²SCAN": 284.24, "RPBE": 284.25, "PBEsol": 284.32}, {"member": "pyrrole", "note": "1s of C in pyrrole, bonded to H, C and N, and to Co of the surface; its sort is unchecked against measurements", "r²SCAN": 285.28, "RPBE": 285.32, "PBEsol": 285.42}, {"member": "thiophene", "note": "1s of C in thiophene, bonded to H and 2 C, and to 2 Co of the surface; its sort is unchecked against measurements", "r²SCAN": 284.6, "RPBE": 284.63, "PBEsol": 284.72}, {"member": "triazole", "note": "1s of C in triazole, bonded to H and 2 N; the mean of 1 at 285.85 and 1 at 286.35 in r²SCAN; its own record has a doubt; its sort is unchecked against measurements", "r²SCAN": 286.1, "RPBE": 285.97, "PBEsol": 286.03}, {"member": "benzotriazole", "note": "1s of C in benzotriazole, bonded to H and 2 C, and to 2 Co of the surface; its sort is unchecked against measurements", "r²SCAN": 284.85, "RPBE": 284.86, "PBEsol": 284.95}], "agreement": {"margin": 0.1, "all methods": {"on_each_member's_sign": {"agree": 5, "disagree": 0}, "on_each_pair's_order": {"agree": 10, "disagree": 0}}, "RPBE against r²SCAN": {"on_each_member's_sign": {"agree": 5, "disagree": 0}, "on_each_pair's_order": {"agree": 10, "disagree": 0}, "mean_difference": -0.008, "mean_absolute_difference_as_percent_of_the_mean_size": 0.0, "mean_absolute_difference_in_changes_between_members_as_percent_of_their_mean_size": 8.2}, "PBEsol against r²SCAN": {"on_each_member's_sign": {"agree": 5, "disagree": 0}, "on_each_pair's_order": {"agree": 10, "disagree": 0}, "mean_difference": 0.074, "mean_absolute_difference_as_percent_of_the_mean_size": 0.0, "mean_absolute_difference_in_changes_between_members_as_percent_of_their_mean_size": 10.5}}}, {"quantity": "shift of the named atom's line from the free molecule's, in eV", "methods_and_checks": ["Plane-wave PAW DFT in VASP 6.6.1, as the difference of total energies with and without a core hole, corrected on a surface for the hole's periodic images. Each functional takes the same structure, which r²SCAN+rVV10 in our DFT code relaxed, mostly from a learned potential's proposal. Each element's binding energies are tied to one measured line, so the functionals' agreement on their size shows little, and it's their changes between members that test them. The runs have a frozen core, and on our test molecules r²SCAN's 2p shifts of Al, Si, P and S were on average 6 to 7% larger than all-electron PySCF's, by up to 0.6 eV, and some metals' were off by as large a share or more. A small shift whose initial- and final-state parts nearly cancel can be off by a larger one. A member with unlike atoms of an element gives the sort that its note names. Unless the quantity names an element, that atom can be of another element from one member to the next, as the one that binds comes first. Outside metals each face has its own zero, its vacuum level, so a change of binding energy between faces includes that of their potentials, and spectra wouldn't show it as it stands. Members can differ in their site and coverage, and their own records have the known errors."], "members": [{"member": "C6H6", "note": "1s of C in C6H6, bonded to H and 2 C, and to Co of the surface; counted from free C6H6's C bonded to H and 2 C; its sort is unchecked against measurements", "r²SCAN": -1.07, "RPBE": -1.19, "PBEsol": -0.98}, {"member": "pyrrole", "note": "1s of N in pyrrole, bonded to H and 2 C, and to Co of the surface; counted from free pyrrole's N bonded to H and 2 C; its sort is unchecked against measurements", "r²SCAN": -1.12, "RPBE": -1.21, "PBEsol": -0.96}, {"member": "thiophene", "note": "2p3/2 of S in thiophene, bonded to 2 C, and to Co of the surface; counted from free thiophene's S bonded to 2 C; its sort is unchecked against measurements", "r²SCAN": -1.37, "RPBE": -1.49, "PBEsol": -1.27}, {"member": "triazole", "note": "1s of N in triazole, bonded to C and N, and to Co of the surface; counted from free triazole's N bonded to C and N; its sort is unchecked against measurements", "r²SCAN": -0.62, "RPBE": -0.79, "PBEsol": -0.53}, {"member": "benzotriazole", "note": "1s of N in benzotriazole, bonded to N and C, and to 2 Co of the surface; counted from free benzotriazole's N bonded to N and C; its sort is unchecked against measurements", "r²SCAN": -0.61, "RPBE": -0.76, "PBEsol": -0.49}], "agreement": {"margin": 0.1, "all methods": {"on_each_member's_sign": {"agree": 5, "disagree": 0}, "on_each_pair's_order": {"agree": 8, "disagree": 0, "too_close_to_tell": 2}}, "RPBE against r²SCAN": {"on_each_member's_sign": {"agree": 5, "disagree": 0}, "on_each_pair's_order": {"agree": 8, "disagree": 0, "too_close_to_tell": 2}, "mean_difference": -0.13, "mean_absolute_difference_as_percent_of_the_mean_size": 13.6, "mean_absolute_difference_in_changes_between_members_as_percent_of_their_mean_size": 9.4}, "PBEsol against r²SCAN": {"on_each_member's_sign": {"agree": 5, "disagree": 0}, "on_each_pair's_order": {"agree": 8, "disagree": 0, "too_close_to_tell": 2}, "mean_difference": 0.112, "mean_absolute_difference_as_percent_of_the_mean_size": 11.7, "mean_absolute_difference_in_changes_between_members_as_percent_of_their_mean_size": 8.4}}}, {"quantity": "shift from the substrate's own line, of a surface atom that the species has changed, in eV", "methods_and_checks": ["Plane-wave PAW DFT in VASP 6.6.1, as the difference of total energies with and without a core hole, corrected on a surface for the hole's periodic images. Each functional takes the same structure, which r²SCAN+rVV10 in our DFT code relaxed, mostly from a learned potential's proposal. Each element's binding energies are tied to one measured line, so the functionals' agreement on their size shows little, and it's their changes between members that test them. The runs have a frozen core, and on our test molecules r²SCAN's 2p shifts of Al, Si, P and S were on average 6 to 7% larger than all-electron PySCF's, by up to 0.6 eV, and some metals' were off by as large a share or more. A small shift whose initial- and final-state parts nearly cancel can be off by a larger one. A member with unlike atoms of an element gives the sort that its note names. Unless the quantity names an element, that atom can be of another element from one member to the next, as the one that binds comes first. Outside metals each face has its own zero, its vacuum level, so a change of binding energy between faces includes that of their potentials, and spectra wouldn't show it as it stands. Members can differ in their site and coverage, and their own records have the known errors."], "members": [{"member": "C6H6", "note": "2p3/2 of surface Co bonded to 9 Co, and to C of the species; its own record has a doubt; its sort is unchecked against measurements", "r²SCAN": -0.03, "RPBE": -0.11, "PBEsol": -0.12}, {"member": "pyrrole", "note": "2p3/2 of surface Co bonded to 9 Co, and to N of the species; its own record has a doubt; its sort is unchecked against measurements", "r²SCAN": -0.03, "RPBE": -0.12, "PBEsol": -0.12}, {"member": "thiophene", "note": "2p3/2 of surface Co bonded to 9 Co, and to 2 C of the species; its own record has a doubt; its sort is unchecked against measurements", "r²SCAN": -0.1, "RPBE": -0.06, "PBEsol": -0.07}, {"member": "triazole", "note": "2p3/2 of surface Co bonded to 9 Co, and to N of the species; its own record has a doubt; its sort is unchecked against measurements", "r²SCAN": -0.05, "RPBE": -0.08, "PBEsol": -0.08}, {"member": "benzotriazole", "note": "2p3/2 of surface Co bonded to 9 Co, and to 2 C of the species; its own record has a doubt; its sort is unchecked against measurements", "r²SCAN": -0.12, "RPBE": -0.14, "PBEsol": -0.15}], "agreement": {"margin": 0.1, "all methods": {"on_each_member's_sign": {"agree": 1, "disagree": 0, "too_close_to_tell": 4}, "on_each_pair's_order": {"agree": 0, "disagree": 0, "too_close_to_tell": 10}}, "RPBE against r²SCAN": {"on_each_member's_sign": {"agree": 1, "disagree": 0, "too_close_to_tell": 4}, "on_each_pair's_order": {"agree": 0, "disagree": 0, "too_close_to_tell": 10}, "mean_difference": -0.036, "mean_absolute_difference_as_percent_of_the_mean_size": null, "mean_absolute_difference_in_changes_between_members_as_percent_of_their_mean_size": null}, "PBEsol against r²SCAN": {"on_each_member's_sign": {"agree": 1, "disagree": 0, "too_close_to_tell": 4}, "on_each_pair's_order": {"agree": 0, "disagree": 0, "too_close_to_tell": 10}, "mean_difference": -0.042, "mean_absolute_difference_as_percent_of_the_mean_size": null, "mean_absolute_difference_in_changes_between_members_as_percent_of_their_mean_size": null}}}, {"quantity": "N 1s binding energy from the Fermi level, in eV", "methods_and_checks": ["Plane-wave PAW DFT in VASP 6.6.1, as the difference of total energies with and without a core hole, corrected on a surface for the hole's periodic images. Each functional takes the same structure, which r²SCAN+rVV10 in our DFT code relaxed, mostly from a learned potential's proposal. Each element's binding energies are tied to one measured line, so the functionals' agreement on their size shows little, and it's their changes between members that test them. The runs have a frozen core, and on our test molecules r²SCAN's 2p shifts of Al, Si, P and S were on average 6 to 7% larger than all-electron PySCF's, by up to 0.6 eV, and some metals' were off by as large a share or more. A small shift whose initial- and final-state parts nearly cancel can be off by a larger one. A member with unlike atoms of an element gives the sort that its note names. Unless the quantity names an element, that atom can be of another element from one member to the next, as the one that binds comes first. Outside metals each face has its own zero, its vacuum level, so a change of binding energy between faces includes that of their potentials, and spectra wouldn't show it as it stands. Members can differ in their site and coverage, and their own records have the known errors."], "members": [{"member": "pyrrole", "note": "1s of N in pyrrole, bonded to H and 2 C, and to Co of the surface; its sort is unchecked against measurements", "r²SCAN": 400.04, "RPBE": 400.09, "PBEsol": 400.18}, {"member": "triazole", "note": "1s of N in triazole, bonded to C and N, and to Co of the surface; its sort is unchecked against measurements", "r²SCAN": 400.16, "RPBE": 400.13, "PBEsol": 400.28}, {"member": "benzotriazole", "note": "1s of N in benzotriazole, bonded to N and C, and to 2 Co of the surface; its sort is unchecked against measurements", "r²SCAN": 399.56, "RPBE": 399.5, "PBEsol": 399.66}], "agreement": {"margin": 0.1, "all methods": {"on_each_member's_sign": {"agree": 3, "disagree": 0}, "on_each_pair's_order": {"agree": 2, "disagree": 0, "too_close_to_tell": 1}}, "RPBE against r²SCAN": {"on_each_member's_sign": {"agree": 3, "disagree": 0}, "on_each_pair's_order": {"agree": 2, "disagree": 0, "too_close_to_tell": 1}, "mean_difference": -0.0133, "mean_absolute_difference_as_percent_of_the_mean_size": 0.0, "mean_absolute_difference_in_changes_between_members_as_percent_of_their_mean_size": 18.3}, "PBEsol against r²SCAN": {"on_each_member's_sign": {"agree": 3, "disagree": 0}, "on_each_pair's_order": {"agree": 2, "disagree": 0, "too_close_to_tell": 1}, "mean_difference": 0.12, "mean_absolute_difference_as_percent_of_the_mean_size": 0.0, "mean_absolute_difference_in_changes_between_members_as_percent_of_their_mean_size": 6.7}}}]}